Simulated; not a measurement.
{"formula": "CaTiF6", "space_group": "Fm-3m", "property": "Seebeck coefficient against doping and temperature", "of": {"carriers": "electrons"}, "method": {"name": "Boltzmann equation at a constant relaxation time, on HSE06's bands with spin–orbit coupling, as our own script fitted them to its levels and r²SCAN's", "program": "The DFT code and BoltzTraP2 26.3.1"}, "notes": ["BoltzTraP2 interpolated the bands from 44 k-points that symmetry leaves distinct, and misses further points near the edges by about 1 meV.", "Each mass is that of one parabolic band with as many electrons and the same conductivity or Seebeck coefficient.", "While one sign of carrier conducts, the coefficient depends on how the relaxation time changes with energy, and not on its length. The second set of values has scattering in proportion to the density of states, which in doped crystals missed measurements by more, nearly always falling short, and sometimes had the wrong sign.", "Doping only moves the Fermi level in the static crystal's bands, which is crude at 10²¹ per cm³. Phonon drag and polarons are left out, and whether the crystal can be so doped or so heated isn't calculated.", "The remaining notes are on the crystal's structure and ground state.", "A measured crystal that otherwise matches it is reported with a distortion to a lower symmetry, which the calculated one lacks.", "The gap of a halide in r²SCAN is typically 25 to 35% too narrow, by our tests."], "caution": "Some of these results are doubtful; see the notes after them.", "structure": {"cell": {"a": 8.241}, "sites": [["Ca", "4a", 0, 0, 0], ["Ti", "4b", 0.5, 0.5, 0.5], ["F", "24e", 0.2731, 0, 0]], "relaxed_in": "r²SCAN", "starting_structure": "a measured one from the Crystallography Open Database"}, "values": {"net_doping_per_cm3": [1e+18, 1e+19, 1e+20, 1e+21], "seebeck_coefficient_microvolt_per_K": {"300 K": [-831, -633, -434, -236], "600 K": [-870, -672, -473, -273], "900 K": [-887, -688, -490, -290]}, "seebeck_coefficient_with_scattering_by_density_of_states_microvolt_per_K": {"300 K": [-797, -599, -401, -206], "600 K": [-849, -650, -452, -252], "900 K": [-871, -673, -474, -274]}, "conductivity_over_relaxation_time_1e18_per_ohm_m_s": {"300 K": [0.0037, 0.037, 0.37, 3.6], "600 K": [0.0022, 0.022, 0.22, 2.1], "900 K": [0.0014, 0.014, 0.14, 1.4]}, "fermi_level_above_the_conduction_band_bottom_eV": {"300 K": [-0.19, -0.13, -0.08, -0.01], "600 K": [-0.45, -0.33, -0.21, -0.09], "900 K": [-0.71, -0.53, -0.35, -0.17]}, "conductivity_mass_in_electron_masses": {"300 K": [7.6, 7.6, 7.6, 7.9], "600 K": [13, 13, 13, 13], "900 K": [20, 20, 20, 21]}, "seebeck_mass_in_electron_masses": {"300 K": [14, 14, 14, 13], "600 K": [9.2, 9.2, 9.2, 8.8], "900 K": [7.0, 7.0, 7.0, 6.7]}, "highest_power_factor_over_relaxation_time_1e10_W_per_m_K2_s": {"300 K": 20, "600 K": 16, "900 K": 12}, "doping_at_that_power_factor_per_cm3": {"300 K": 1e+21, "600 K": 1e+21, "900 K": 1e+21}, "seebeck_coefficient_at_that_power_factor_microvolt_per_K": {"300 K": -236, "600 K": -273, "900 K": -290}, "gap_of_these_bands_eV": 7.04}, "ground_state": {"method": "r²SCAN", "program": "dft", "energy_above_hull_meV_per_atom": 0, "magnetic_order": "none"}, "notes_on_the_results": {"notes": ["The electrons are so heavy that they may hop rather than move in bands, which the calculation assumes.", "The bands are r²SCAN's, corrected by a fit to HSE06's own levels at 50 k-points. Near the edges the fit misses a point that is left out of it by about 1 meV, on average.", "The bands have a gap of 7.04 eV, against a gap of 5.37 eV in r²SCAN with spin–orbit coupling.", "Within 0.3 eV of their bottom, the conduction bands have minima at Γ (one valley, shared by 2 bands) and at Γ (one valley, 0.03 eV higher).", "The highest power factor is sought among the dopings of 10¹⁷ to 10²¹ per cm³ that give the coefficient the carriers' own sign, and leave the Fermi level within 0.5 eV of the gap. At 300, 600 and 900 K it is still rising at one of those limits.", "The remaining notes are on the crystal's structure and ground state.", "The crystal's relaxation began in space group R-3m with 8 atoms in the primitive cell, and ended within 0.03 Å of the higher symmetry of space group Fm-3m."], "on_the_method": {"known_error": "In our only tests with gaps over 1 eV in r²SCAN, on three oxides and TiCoSb, whose gaps reach 2.2 eV, it fell short of all 14 measured coefficients, typically by a third."}}, "run_times": {"this_property": ["r²SCAN+SOC single point with band energies (8 atoms, 4×4×4 k-mesh, bands at 44 k-points): 9 s on 16 vCPUs (AMD EPYC).", "r²SCAN+SOC single point with band energies, 2 runs (8 atoms, 4×4×4 k-mesh): 10 s (bands at 10 k-points) and 14 s (bands at 20 k-points) on 4 vCPUs (AMD EPYC).", "Gaussian-process model of a hybrid's correction to the bands, 3 runs: 1 to 2 s each on 4 vCPUs, summing to 4 s.", "HSE06+SOC single point with band energies, 2 runs (8 atoms, 50 k-points, light settings): 49 s (bands at 22 k-points) and 53 s (bands at 18 k-points) on 16 vCPUs (AMD EPYC).", "BoltzTraP2, band interpolation and Boltzmann transport (8 atoms, 12 bands, 44 irreducible k-points): 7 s on 4 vCPUs (AMD EPYC).", "BoltzTraP2, band interpolation and search for valleys (8 atoms, 12 bands, 44 irreducible k-points): 3 s on 4 vCPUs (AMD EPYC).", "Together these used 32 vCPU-minutes."]}}